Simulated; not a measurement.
{"formula": "Cs2NaNiBr6", "space_group": "P-3m1", "property": "magnetic ground state among collinear orders", "method": {"name": "r²SCAN+U+rVV10 (U = 2.4 eV on Ni)", "program": "dft", "known_error": "On oxides and halides with a U in our tests, it told rightly whether a magnet has a net moment or is an antiferromagnet in 158 of 184, missed measured ordered moments by 0.3 μB on average, and gave an order to 10 of 11 that really have none. Its competing phases and elements may have used any of our builds. Put on one zero, their energies agreed within 0.13 meV per atom in nine of ten, but about one magnetic run in fifty ended in another state."}, "notes": ["The moments are spins alone, and a site's is that within a sphere whose radius is about 0.4 of its atom's shortest bond.", "The polarisation is averaged over about 0.1 eV."], "caution": "Some of these results are doubtful; see the notes after them.", "structure": {"cell": {"a": 7.36, "c": 6.681}, "sites": [["Cs", "2d", "1/3", "2/3", 0.2505], ["Na", "1a", 0, 0, 0], ["Ni", "1b", 0, 0, 0.5], ["Br", "6i", 0.1641, 0.8359, 0.715]], "relaxed_in": "r²SCAN+U+rVV10 (U = 2.4 eV on Ni)", "starting_structure": "a calculated one from the Alexandria database"}, "values": {"magnetic_order": "ferromagnetic", "kind_of_order_is_decided_in_this_method": false, "net_moment_μB_per_formula_unit": 1.0, "magnetisation_T": 0.037, "site_moments_μB": {"Ni": 1.45, "Br": -0.06}, "spin_polarisation_at_fermi_level_percent": 96, "whole_band_gap_of_the_insulating_spin_eV": 2.29, "list_of_orders": [{"order": "parallel spins", "energy_meV_per_magnetic_atom": 0}, {"order": "spins opposed in all of the Ni–Ni pairs at 6.68 Å and none at 7.36 Å", "energy_meV_per_magnetic_atom": 0.2}, {"order": "spins opposed in all of the Ni–Ni pairs at 6.68 Å and 1/3 at 7.36 Å", "energy_meV_per_magnetic_atom": 25}, {"order": "spins opposed in all of the Ni–Ni pairs at 6.68 Å and 2/3 at 7.36 Å", "energy_meV_per_magnetic_atom": 70}]}, "ground_state": {"method": "r²SCAN+U+rVV10", "program": "dft", "energy_above_hull_meV_per_atom": 73}, "notes_on_the_results": {"notes": ["By their coarse meshes of k-points, the list's energies can be several meV off.", "The magnetic order is undecided, since the lowest states are too close to rank with confidence. One of them has opposed spins and no net moment, and the values are for another.", "This is the lowest state found from eight collinear starts. The list's distances and energies, per Ni, are from rougher runs with fewer k-points, on the structure relaxed from parallel spins. With the full k-points, and relaxed only where that promised a gain, the best other state lies 0.1 meV per Ni higher. The list leaves out further states, from +71 up.", "The electrons with a U may settle in several states, and this is the lowest that a search found in this cell.", "It is a half-metal, with its gap in the minority spin.", "The crystal comes out as a metal with its U, which suits insulators: a U favours moments, and an order of charges or orbitals that would open a gap can be missed."]}}